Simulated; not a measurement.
{"formula": "V2WO6", "space_group": "P4_2/mnm", "property": "altermagnetism and spin splitting", "method": {"name": "r²SCAN+U (U = 1 eV on V and 3 eV on W)", "program": "dft", "known_error": "Its classing of a given order agreed with a second analysis for all 137 antiferromagnets in our tests, so it is as sure as the calculated order and structure."}, "notes": ["In the calculated order, spins are opposed in all of the V–V pairs at 2.97 Å and in none at 3.61 Å. The real crystal's pattern can be another.", "The values leave out spin–orbit coupling.", "The remaining notes are on the crystal's structure and ground state.", "In our tests on oxides, the gap in r²SCAN with a U missed measured ones by 0.5 eV on average, and was about as often too wide as too narrow.", "r²SCAN+U can choose the wrong magnetic order, or give one to a crystal that really has none."], "caution": "The crystal's structure or ground state is in some doubt; see the notes after the results.", "structure": {"cell": {"a": 4.627, "c": 8.962}, "sites": [["V", "4e", 0, 0, 0.3346], ["W", "2a", 0, 0, 0], ["O", "4f", 0.2924, 0.2924, 0], ["O", "8j", 0.3025, 0.3025, 0.3408]], "relaxed_in": "r²SCAN+U (U = 1 eV on V and 3 eV on W)", "starting_structure": "a measured one from the Crystallography Open Database"}, "values": {"is_altermagnet": false, "largest_spin_moment_within_a_sphere_μB": 1.51, "best_other_order_less_best_altermagnet_meV_per_magnetic_atom": -52}, "measured": ["Measured: ordered moment 0.9 μB (for V, neutron powder diffraction)."], "ground_state": {"method": "r²SCAN+U", "program": "dft", "energy_above_hull_meV_per_atom": 0, "magnetic_order": "antiferromagnetic"}, "notes_on_the_results": {"notes": ["It isn't an altermagnet, since an inversion takes one spin's atoms to the other's, which makes the two spins' bands the same at every k-point. Of the orders that were searched, the best altermagnet lies 52 meV per V higher. That compares the best order of each sort on the structure and k-points of the search's rougher runs, and so leaves out what each gains by relaxing.", "The remaining notes are on the crystal's structure and ground state.", "One compound that might be among its lowest competing phases, W₂₅O₇₃ (from the Materials Project, space group P2/c, with 196 atoms in its primitive cell), went uncalculated, so the energy above the hull may be too low."]}}